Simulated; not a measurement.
{"formula": "Li2CoP2O7", "space_group": "C2/c", "property": "Bader charges", "method": {"name": "r²SCAN+U (U = 2.3 eV on Co), with Bader's analysis of the density", "program": "our DFT code", "known_error": "In our tests on over 100 crystals, our DFT code's and VASP's mean charges of an element differed by 0.01 e in the median, and by about 0.3 e at most, in perchlorates, where our DFT code's match a calculation with all the electrons."}, "notes": ["Sites are numbered by element in the order of the structure's list, and are given only where an element's atoms differ by 0.05 e or more.", "A Bader charge is not an oxidation state: in a salt it's usually smaller, and in an alloy it also counts how the atoms share the space.", "Our own script averages the atoms' charges, and gives any maximum of the density on a bond between two like atoms of a non-metal or metalloid to those atoms.", "The remaining notes are on the crystal's structure and ground state.", "In our tests on oxides, the gap in r²SCAN with a U missed measured ones by 0.5 eV on average, and was about as often too wide as too narrow.", "r²SCAN+U can choose the wrong magnetic order, or give one to a crystal that really has none."], "caution": "The crystal's structure or ground state is in some doubt; see the notes after the results.", "values": {"mean_charges_e": {"Li": 0.91, "Co": 1.44, "P": 3.88, "O": -1.57}, "charges_of_unlike_sites_e": {"O1": -1.61, "O2": -1.55, "O3": -1.55, "O4": -1.6}, "mean_basin_volumes_Å3": {"Li": 3.1, "Co": 12.4, "P": 2.9, "O": 17.4}}, "structure": {"cell": {"a": 15.334, "b": 4.902, "c": 8.765, "beta": 114.58}, "sites": [["Li", "8f", 0.1894, 0.1417, 0.0509], ["Co", "4a", 0, 0, 0], ["P", "8f", 0.1025, 0.3686, 0.313], ["O", "4e", 0, 0.5279, 0.25], ["O", "8f", 0.1004, 0.1525, 0.4373], ["O", "8f", 0.1044, 0.2339, 0.1569], ["O", "8f", 0.1783, 0.4189, 0.8872]], "relaxed_in": "r²SCAN+U (U = 2.3 eV on Co)", "starting_structure": "a calculated one from the Materials Project"}, "ground_state": {"method": "r²SCAN+U", "program": "our DFT code", "energy_above_hull_meV_per_atom": 25, "magnetic_order": "antiferromagnetic"}, "notes_on_the_results": {"notes": ["The basins leave out 2% of the cell, where the density is under 0.001 electrons per bohr³.", "The remaining notes are on the crystal's structure and ground state.", "Another structure of this formula, one from the Materials Project in space group P2_1, lies 16 meV per atom below the crystal."]}, "run_times": {"this_property": ["Our DFT code, r²SCAN+U single point with Bader charges (24 atoms, 160 k-points, spin-polarised): 87 s on 16 vCPUs (Intel Xeon)."]}}